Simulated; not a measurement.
{"formula": "Ni3Fe(PO4)4", "space_group": "Pm", "property": "band gap", "method": {"name": "HSE06, without phonons or spin–orbit coupling", "program": "dft", "known_error": "In our tests on 44 magnetic insulators of 3d metals, HSE06 missed the measured gap, mostly an edge of absorption, by 0.7 eV on average, and was usually too wide."}, "notes": ["HSE06 can hold up moments and open a false gap in a compound that is really a metal, as many with one d electron or a mixed valence are.", "Coordinates of k are in the reciprocal axes of the conventional cell.", "The remaining notes are on the crystal's structure and ground state.", "r²SCAN+U can choose the wrong magnetic order, or give one to a crystal that really has none."], "caution": "The crystal's structure or ground state is in some doubt; see the notes after the results.", "structure": {"cell": {"a": 4.713, "b": 5.69, "c": 9.635, "beta": 90.23}, "sites": [["Ni", "1a", 0, 0, 0], ["Ni", "1a", 0.3647, 0, 0.5021], ["Ni", "1b", 0.5002, 0.5, 0.9514], ["Fe", "1b", 0.8721, 0.5, 0.4532], ["P", "1a", 0.5431, 0, 0.8188], ["P", "1a", 0.8235, 0, 0.3171], ["P", "1b", 0.0476, 0.5, 0.1311], ["P", "1b", 0.32, 0.5, 0.6406], ["O", "1a", 0.1439, 0, 0.3383], ["O", "1a", 0.2224, 0, 0.8379], ["O", "1a", 0.5988, 0, 0.6632], ["O", "1a", 0.767, 0, 0.1613], ["O", "1b", 0.1021, 0.5, 0.2866], ["O", "1b", 0.2564, 0.5, 0.7949], ["O", "1b", 0.635, 0.5, 0.6147], ["O", "1b", 0.7267, 0.5, 0.1121], ["O", "2c", 0.165, 0.2921, 0.5647], ["O", "2c", 0.2012, 0.2897, 0.0592], ["O", "2c", 0.6735, 0.2102, 0.3903], ["O", "2c", 0.6983, 0.2095, 0.8915]], "relaxed_in": "r²SCAN+U (U = 2.4 eV on Ni and 2.5 eV on Fe)", "starting_structure": "a calculated one from the Alexandria database"}, "values": {"band_gap_eV": 0.49, "gap_type": "direct", "valence_top_at": "Γ", "conduction_bottom_at": "Γ", "least_direct_gap_eV": 0.49, "sizes_of_the_largest_moments_within_atomic_spheres_μB": {"Fe": 4.01, "Ni": 1.14, "O": 0.11}}, "ground_state": {"method": "r²SCAN+U", "program": "dft", "energy_above_hull_meV_per_atom": 117, "band_gap_eV": 0.0, "magnetic_order": "ferromagnetic"}, "notes_on_the_results": {"notes": ["Both edges belong to the majority spin.", "The valence bands are as high at the zone-boundary point k = (0, 0, 0.5), to within 0.01 eV.", "The remaining notes are on the crystal's structure and ground state.", "The ground state's Fermi level lies about 0.7 eV below a gap of about 1.7 eV, with 3 holes between them for every 24 atoms.", "The crystal comes out as a metal with its U, which suits insulators: a U favours moments, and an order of charges or orbitals that would open a gap can be missed."]}, "run_times": {"this_property": ["HSE06 single point with band energies, 3 runs (24 atoms, 64 k-points, spin-polarised): from 2.7 min (bands at 5 k-points) to 3.1 min (bands at 8 k-points) on 16 vCPUs (AMD EPYC), summing to 8.7 min.", "PBEsol+U single point, 2 runs (24 atoms, 12 k-points, spin-polarised): 13 s each on 4 vCPUs (AMD EPYC).", "PBEsol+U search for the lowest filling of the orbitals (24 atoms, 12 k-points, spin-polarised, light settings): 65 s on 4 vCPUs (AMD EPYC).", "Together these used 2.4 vCPU-hours."]}}